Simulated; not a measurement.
{"formula": "Na7NbP4", "space_group": "Pmn2_1", "property": "electric field gradients and quadrupole couplings", "method": {"name": "r²SCAN", "program": "dft", "known_error": "In our tests on 74 crystals, 83 quadrupole couplings of various elements lay typically 10% from the measured ones, and within 25% four times in five, though small ones can be far off."}, "notes": ["The gradients are for atoms at rest. Vzz is the tensor's principal value of largest size. A coupling is the size of eQVzz/h, for the isotope's tabulated quadrupole moment Q (Stone, IAEA, INDC(NDS)-0833, 2021). A site's number counts its element's sites in the structure's order.", "The remaining notes are on the crystal's structure and ground state.", "The gap in r²SCAN is typically 20 to 30% too narrow, by our tests."], "caution": "Some of these results are doubtful; see the notes after them.", "values": {"sites": {"Na1": {"Vzz_1e21_V_per_m2": 0.47, "asymmetry": 0.39, "Vzz_axis": "at 68° to its shortest bond (to P)", "isotope": "23Na", "quadrupole_coupling_size_MHz": 1.18, "highest_NQR_line_MHz": 0.603}, "Na2": {"Vzz_1e21_V_per_m2": 0.56, "asymmetry": 0.28, "Vzz_axis": "towards a neighbouring P", "isotope": "23Na", "quadrupole_coupling_size_MHz": 1.4, "highest_NQR_line_MHz": 0.707}, "Na3": {"Vzz_1e21_V_per_m2": -0.93, "asymmetry": 0.89, "Vzz_axis": "at 38° to its shortest bond (to P)", "isotope": "23Na", "quadrupole_coupling_size_MHz": 2.35, "highest_NQR_line_MHz": 1.32}, "Na4": {"Vzz_1e21_V_per_m2": 0.58, "asymmetry": 0.61, "Vzz_axis": "at 55° to its shortest bond (to P)", "isotope": "23Na", "quadrupole_coupling_size_MHz": 1.45, "highest_NQR_line_MHz": 0.77}, "Na5": {"Vzz_1e21_V_per_m2": -1.1, "asymmetry": 0.41, "Vzz_axis": "at 50° to its shortest bond (to P)", "isotope": "23Na", "quadrupole_coupling_size_MHz": 2.76, "highest_NQR_line_MHz": 1.42}, "Nb": {"Vzz_1e21_V_per_m2": 0.81, "asymmetry": 0.36, "isotope": "93Nb", "quadrupole_coupling_size_MHz": 6.24, "highest_NQR_line_MHz": 1.03}, "P1": {"Vzz_1e21_V_per_m2": -1.91, "asymmetry": 0.5}, "P2": {"Vzz_1e21_V_per_m2": -2.34, "asymmetry": 0.22}, "P3": {"Vzz_1e21_V_per_m2": -1.9, "asymmetry": 0.09}}}, "structure": {"cell": {"a": 8.875, "b": 8.145, "c": 7.365}, "sites": [["Na", "2a", 0, 0.0718, 0], ["Na", "2a", 0, 0.3415, 0.3366], ["Na", "2a", 0, 0.9025, 0.4667], ["Na", "4b", 0.227, 0.1708, 0.6528], ["Na", "4b", 0.2447, 0.5637, 0.5148], ["Nb", "2a", 0, 0.6853, 0.8587], ["P", "2a", 0, 0.408, 0.7436], ["P", "2a", 0, 0.6622, 0.1817], ["P", "4b", 0.2233, 0.8358, 0.7658]], "relaxed_in": "r²SCAN", "starting_structure": "a guess, made by putting other elements into another crystal's structure, and relaxing or resizing it with learned potentials"}, "ground_state": {"method": "r²SCAN", "program": "dft", "energy_above_hull_meV_per_atom": 0, "magnetic_order": "none"}, "notes_on_the_results": {"notes": ["Where the asymmetry is near 1, Vzz's sign and axis say little."]}, "run_times": {"this_property": ["r²SCAN single point with electric field gradients (24 atoms, 72 k-points): 15 s on 16 vCPUs (Intel Xeon)."]}}